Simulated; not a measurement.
{"property": "capture of carriers at a defect's level", "host": "cubic BN", "formula": "BN", "space_group": "F-43m", "defect": "a vacancy of B", "symbol": "v_B", "level": "(-2/-3)", "series": ["Capture at the levels of v_B in cubic BN", "Capture at the (-2/-3) level of v_B in cubic BN, alone and with a neighbouring defect", "Capture at the (-2/-3) level of defects on a site of B in cubic BN", "Capture at the (-2/-3) level of a vacancy on a cation's site, in several hosts"], "method": "Every value is calculated by DFT, and not measured, in our plane-wave PAW DFT code. Each is under its method's name: the screened hybrid HSE06; DD-r²SCAN, which is r²SCAN with a share of 1/ε∞ = 0.224 of unscreened exact exchange; the middle-range hybrid HISS; or plain r²SCAN, whose gap is too narrow. The cell has 216 sites, on r²SCAN's lattice, with one mean-value k-point and smooth cutoffs centred on 480 eV (HSE06 and HISS) and 510 eV (DD-r²SCAN and r²SCAN). Each charge's start came from a search of many sites, shapes and spins in r²SCAN and HSE06, on an earlier build. HSE06 relaxed those starts. To find two states that a downhill path joins, one charge's structure is then given the other charge and relaxed. Each method relaxed both states at those spins, and followed each along the line through the minima, with closed shells kept unpolarised. Lower electronic states were searched for at both minima's structures, and not at the other points. The points take a looser SCF tolerance than the default, which moved a test's energy by under 0.2 meV. Where the carrier leaves its orbital on the defect, the difference of the two curves is extended as a straight line. Levels have Kumagai and Oba's correction (Phys. Rev. B 89, 195205), and count from that method's own band edges. The ions beyond the cell are added, as a second vibration that a point charge displaces, to the relaxation energies, Huang–Rhys factors, light, barriers and cross-sections. Cross-sections follow Alkauskas, Yan and Van de Walle (Phys. Rev. B 90, 075202), on each method's anharmonic curves. All take HSE06's electron–phonon coupling with the bands within 26 meV of the edge, uncorrected for the cell's charge, and a point charge's Sommerfeld factor at HSE06's harmonic mean mass. That analysis is by our own code. There is no spin–orbit coupling, dispersion term, vibrational entropy or narrowing of the gap by vibrations.", "lab_check": {"result": "This kind missed most of the marks that were set before it was compared with measurements. Only its levels passed. The figures are HSE06's, mostly for Si, Ge and GaN, and no gate oxide or silicon nitride was checked.", "levels": "Passed in HSE06 and DD-r²SCAN, and missed in the other two. 55 of 57 were found, and missed by 0.13 eV on average (10% of the gap), and by up to 0.67. DD-r²SCAN's missed by 0.13, HISS's by 0.18 and r²SCAN's by 0.28. Differences within a host missed by 0.14 eV, which is 90% of their mean size, though those over 0.2 eV had the right sign in 93% of pairs. The only three in oxides (Ga₂O₃ and ZnO) were all about 0.4 eV too shallow (34 to 71% of their depth). HSE06's gaps of GaN and AlN are 8% too narrow, and the other hybrids' 5 to 16% too wide. Oxides' gaps may be further off.", "relaxation_energies": "Missed. 20 were too large by 0.17 eV on average (53% of the measured mean), as an offset and not a factor, and the other hybrids' were larger still. In GaN about 0.07 eV of that comes from how the measured ones are defined. Changes within a host were good to 28%, and those over 0.1 eV had the right sign in 96% of pairs. Ten phonon energies were 37% too low, largely as they leave out the ions beyond the cell.", "light": "Missed. All 16 energies were too low, by 0.45 eV on average (17%; DD-r²SCAN's missed by 12% and HISS's by 11%) and by up to 1.3 in ZnO, though changes over 0.2 eV within a host all had the right sign. Ten widths in GaN were within 11% on average, but their order was unreliable.", "cross_sections": "Missed badly. 30 of 44 got a value. The 16 that release under three times their relaxation energy were off by a median factor of 10, and by up to 10⁵. The other 14 were off by a median factor of about 6,000, and by up to 10¹⁰ or more, nearly all too low, as were all 7 at attractive centres.", "barriers": "Missed. The cross-sections' own had a value for only 11, which missed by 0.02 eV on average, or as much as their size. Of the 16 classical barriers on the curves, 8 were under 0.1 eV, and the rest were 0.12 to 2.3 eV. So a high barrier or a small cross-section here doesn't show that the real capture is slow."}, "known_error": "A random sample, of 69 levels of 25 defects, was repeated in HSE06 in a cell about twice as large, at one k-point. In gaps over 2 eV the levels moved by 0.3% of the gap on average, the relaxation energies by 1.5% of their mean and the barriers by 5% of theirs. In narrower gaps those were 1.3%, 7% and 27%, the last mostly in a few cases. Cross-sections typically moved under twofold, but at worst by over 10⁵ (in Ge). By the later, fuller set of those repeats, about one in nine distances between the minima, and one in seven Huang–Rhys factors, moved by 10% or more. Searching 26 crossings in all coordinates changed their barriers by about 20% of their mean, and lowered 5 by over 0.1 eV. In a small cell, VASP's HSE06 repeated 172 sums of the two relaxation energies to 0.3% of their mean in the wider gaps, and to 0.5% in the narrower. In one more it ended in another electronic state, and was 55% higher. A barrier that rests on an extended curve is rough. Searching 61 defects again, with three times the random moves, found a lower state at 7 of their 183 stable charges (4%).", "definitions": "Q is the mass-weighted distance along the straight line from the higher charge's minimum (x = 0) to the lower's (x = 1). A charge's relaxation energy is its energy at the other's structure above its own minimum. Its phonon energy is from the cell's curvature along Q about that minimum, and its Huang–Rhys factor counts the phonons in its relaxation. A barrier on the curves is the least classical energy at which the two states meet, with the carrier at its band's edge. Tunnelling or a crossing off the line can make a real activation energy far lower, and a repulsive centre's field adds to it. Marcus's is (released − λ)²/4λ, for the mean relaxation energy λ, where the two are within twofold. A capture is inverted if it releases more than the final charge's relaxation energy. Light's energies are vertical ones, between the level and that band's edge. They're given where they lie in the gap and both charges keep the carrier on the defect, and don't show that it glows. A width is at half height, for a Gaussian. It takes one vibration along the line for all those in the cell, and so is narrower than they would give wherever soft and stiff ones both take part. A cross-section is for direct capture by many phonons alone, into one final structure, and is the coefficient over √(3kT/m), with the density-of-states mass. It leaves out capture through excited or hydrogen-like states, other vibrations, Auger capture and light, so a real one can be far larger. The carrier is taken to be in its band, though many oxides trap holes by themselves. A host's atom between the sites, with an empty site beside it, has sometimes just swung aside by about 1 Å, with its bonds whole. A small v is a vacancy.", "notes_with_values_in_HSE06_unless_they_name_another_method": ["Some of these results are doubtful; see the notes after them."], "band_gap_eV": {"HSE06": 5.79, "DD-r²SCAN": 6.68, "HISS": 6.65, "r²SCAN": 5.0}, "level_above_valence_band_eV": {"HSE06": 3.5, "DD-r²SCAN": 3.9, "HISS": 3.91, "r²SCAN": 3.01}, "distance_between_the_minima_u½Å": {"HSE06": 0.5, "DD-r²SCAN": 0.54, "HISS": 0.55, "r²SCAN": 0.46}, "longest_move_of_an_atom_Å": {"HSE06": 0.06, "DD-r²SCAN": 0.07, "HISS": 0.07, "r²SCAN": 0.06}, "part_of_each_relaxation_energy_from_ions_beyond_the_cell_eV": 0.15, "states": [{"charge": -2, "net_spin_μB": 1, "structure_in_HSE06": "A 4-fold site of B is empty.", "relaxation_energy_eV": {"HSE06": 0.49, "DD-r²SCAN": 0.59, "HISS": 0.64, "r²SCAN": 0.34}, "phonon_energy_meV": {"HSE06": 110, "DD-r²SCAN": 112, "HISS": 116, "r²SCAN": 99}, "Huang_Rhys_factor": {"HSE06": 4.0, "DD-r²SCAN": 4.8, "HISS": 5.2, "r²SCAN": 2.8}}, {"charge": -3, "net_spin_μB": 0, "structure_in_HSE06": "A 4-fold site of B is empty.", "relaxation_energy_eV": {"HSE06": 0.58, "DD-r²SCAN": 0.66, "HISS": 0.69, "r²SCAN": 0.49}, "phonon_energy_meV": {"HSE06": 121, "DD-r²SCAN": 123, "HISS": 125, "r²SCAN": 119}, "Huang_Rhys_factor": {"HSE06": 4.4, "DD-r²SCAN": 5.1, "HISS": 5.3, "r²SCAN": 3.8}}], "electron_capture": {"reaction": "v_B(-2) + e⁻ → v_B(-3)", "centre": "repulsive", "energy_released_eV": {"HSE06": 2.29, "DD-r²SCAN": 2.77, "HISS": 2.74, "r²SCAN": 1.99}, "Marcus's_barrier_eV": {"HSE06": 1.44, "DD-r²SCAN": 1.85, "HISS": 1.61, "r²SCAN": 1.5}, "emitted_light_eV": {"HSE06": 1.71, "DD-r²SCAN": 2.12, "HISS": 2.05, "r²SCAN": 1.5}, "its_width_at_0_K_eV": {"HSE06": 0.65, "DD-r²SCAN": 0.69, "HISS": 0.71, "r²SCAN": 0.62}, "absorbed_light_that_frees_the_carrier_eV": {"HSE06": 2.77, "DD-r²SCAN": 3.37, "HISS": 3.38, "r²SCAN": 2.32}, "doubts_on_the_cross_section": "In HSE06 the capture releases over three times its relaxation energy, where one vibration gives far too little, and other routes usually take over. A point charge overstates the repulsion of so heavy or weakly screened a carrier.", "direct_multiphonon_cross_section_at_300_K_cm²": {"HSE06": "under 1e-24", "DD-r²SCAN": "under 1e-24", "HISS": "under 1e-24", "r²SCAN": "under 1e-24"}, "in_HSE06": {"coupling_eV_per_u½Å": 0.016, "coupling_taken_at": "v_B(-2)", "Sommerfeld_factor_at_300_K": 1.2e-05}}, "hole_capture": {"reaction": "v_B(-3) + h⁺ → v_B(-2)", "centre": "attractive", "energy_released_eV": {"HSE06": 3.5, "DD-r²SCAN": 3.9, "HISS": 3.91, "r²SCAN": 3.01}, "barrier_rests_on_an_extended_curve_in": "HSE06, DD-r²SCAN, HISS and r²SCAN", "barrier_on_the_curves_eV": {"HSE06": "over 2.5", "DD-r²SCAN": "over 2.5", "HISS": "over 2.5", "r²SCAN": "over 2.5"}, "Marcus's_barrier_eV": {"HSE06": "over 2.5", "DD-r²SCAN": "over 2.5", "HISS": "over 2.5", "r²SCAN": "over 2.5"}, "emitted_light_eV": {"HSE06": 3.01, "DD-r²SCAN": 3.31, "HISS": 3.27, "r²SCAN": 2.67}, "its_width_at_0_K_eV": {"DD-r²SCAN": 0.62, "HISS": 0.65, "r²SCAN": 0.44}, "absorbed_light_that_frees_the_carrier_eV": {"HSE06": 4.08, "DD-r²SCAN": 4.56, "HISS": 4.6, "r²SCAN": 3.5}, "doubts_on_the_cross_section": "In HSE06 the capture releases over three times its relaxation energy, where one vibration gives far too little, and other routes usually take over. An attractive centre often captures much faster through its hydrogen-like states.", "direct_multiphonon_cross_section_at_300_K_cm²": {"HSE06": 1.1e-24, "DD-r²SCAN": "under 1e-24", "HISS": "under 1e-24", "r²SCAN": "under 1e-24"}, "in_HSE06": {"coupling_eV_per_u½Å": 0.16, "coupling_taken_at": "v_B(-2)", "Sommerfeld_factor_at_300_K": 49.0, "coefficient_at_300_K_cm³_per_s": 1.3e-17, "cross_section_cm²": {"150 K": 2e-24, "450 K": 1.2e-24}, "its_activation_energy_near_300_K_eV": -0.01}}, "agreement_between_methods": {"the_level_lies": {"in the gap's upper half": "HSE06, DD-r²SCAN, HISS and r²SCAN"}, "the_lower_barrier_on_the_curves_is": {"the electron's": "HSE06, DD-r²SCAN, HISS and r²SCAN"}, "the_electron's_capture_is": {"inverted": "HSE06, DD-r²SCAN, HISS and r²SCAN"}, "the_hole's_capture_is": {"inverted": "HSE06, DD-r²SCAN, HISS and r²SCAN"}, "range_of_λ_among_the_hybrids_as_percent_of_its_mean": 22}, "atoms_in_HSE06": {"orbital_that_takes_the_carrier": "By Löwdin's projections at x = 0.5 and one k-point, which can make like atoms differ, it has 57% on N4 (mostly p), 6% on N1 (mostly p) and 6% on N2 (mostly p), and 3% on the half of the atoms that is furthest from the defect.", "bonds_and_near_distances_that_change_most_Å_from_-2_to_-3": ["B1–N4 1.519 → 1.461", "B2–N4 1.519 → 1.461", "B3–N4 1.518 → 1.461", "B1–N6 1.556 → 1.584", "N7–B2 1.556 → 1.584", "B1–N5 1.556 → 1.585"], "shortest_distances_between_a_vacancy's_neighbours_Å": ["N–N 2.78 → 2.79 (2.55 in the perfect crystal)", "N–N 2.78 → 2.79 (2.55 in the perfect crystal)", "N–N 2.78 → 2.79 (2.55 in the perfect crystal)", "N–N 2.78 → 2.79 (2.55 in the perfect crystal)", "N–N 2.78 → 2.79 (2.55 in the perfect crystal)", "N–N 2.78 → 2.79 (2.55 in the perfect crystal)"], "columns": "atom | place at x = 0, in Å from the defect's middle | move to x = 1, in Å | moments at x = 0 and 1, in μB | Bader charges likewise", "nearest_atoms": ["N1 | 0.97 0.99 0.97 | 0.02 -0.01 0.02 | 0.05 0.00 | -2.23 -2.27", "N2 | 0.97 -0.97 -0.99 | 0.02 -0.02 0.01 | 0.05 0.00 | -2.23 -2.27", "N3 | -0.99 -0.97 0.97 | 0.01 -0.01 0.01 | 0.03 0.00 | -2.24 -2.27", "N4 | -0.99 0.99 -0.99 | 0.01 -0.01 0.01 | 0.58 0.00 | -1.73 -2.27", "B1 | -1.80 -0.02 -1.80 | 0.03 0.05 0.03 | 0.02 0.00 | 2.24 2.25", "B2 | -1.80 1.80 0.02 | 0.03 -0.03 -0.05 | 0.02 0.00 | 2.24 2.25", "B3 | 0.02 1.80 -1.80 | -0.05 -0.03 0.03 | 0.02 0.00 | 2.24 2.25", "N5 | -2.71 -0.90 -0.90 | 0.00 0.01 0.00 | 0.00 0.00 | -2.24 -2.24", "N6 | -0.90 -0.90 -2.71 | 0.00 0.01 0.00 | 0.00 0.00 | -2.24 -2.24", "N7 | -0.90 2.71 0.90 | 0.00 0.00 -0.01 | 0.00 0.00 | -2.24 -2.24"]}, "curves_in_HSE06": {"columns": "x | Q in u½Å | the cell's energy in eV above its own minimum, of v_B(-2) | of v_B(-3). Brackets mark a point that the curve leaves out, as one charge's electrons are changing their state there or before it, and a dash one that wasn't obtained.", "points": ["-2.72 | -1.37 | 2.591 | 5.291", "-1.98 | -0.99 | 1.394 | 3.501", "-1.29 | -0.65 | 0.597 | 2.121", "-0.62 | -0.31 | 0.139 | 1.091", "0.00 | 0.00 | 0.000 | 0.426", "0.25 | 0.13 | 0.023 | 0.242", "0.50 | 0.25 | 0.091 | 0.109", "0.75 | 0.38 | 0.204 | 0.027", "1.00 | 0.50 | (0.339) | 0.000", "1.57 | 0.79 | (0.587) | 0.145", "2.15 | 1.08 | – | 0.609", "2.72 | 1.37 | – | 1.409", "3.32 | 1.67 | – | 2.611"]}, "host_crystal": {"primitive_cell_Å": ["1.8049 -1.8049 0.0000", "-1.8049 0.0000 -1.8049", "1.8049 1.8049 0.0000"], "supercell_matrix": [[-3, 0, 3], [-3, 0, -3], [-3, -6, -3]], "nearest_image_Å": 10.8, "means_over_directions_in_r²SCAN": {"optical_permittivity": 4.46, "static_permittivity": 6.93, "mean_longitudinal_optical_phonon_meV": 161}, "masses_of_one_band_and_valley_in_HSE06": {"electron": {"density_of_states": 0.41, "harmonic_mean": 0.37}, "hole": {"density_of_states": 1.0, "harmonic_mean": 0.49}}}, "notes_on_the_results": {"notes_with_values_in_HSE06_unless_they_name_another_method": ["In HSE06 the carrier changes its orbital on the defect between the minima. The curves keep to one orbital, so barriers beyond that change are less sure."]}, "run_times": ["HSE06 relaxation and search for lower electronic states in our DFT code, 3 runs (215 atoms): 14 to 18 s each on one H100.", "HSE06 in our DFT code: both charges' relaxations, the points of both curves, and the searches for lower electronic states (215 atoms): 121 s on one H100.", "HSE06 relaxation of the perfect supercell, and band edges in the primitive cell, in our DFT code (216 atoms): 10 s on one H100.", "HSE06 electron–phonon couplings with the band edges in our DFT code (215 atoms): 84 s on one H100.", "DD-r²SCAN in our DFT code: both charges' relaxations, the points of both curves, and the searches for lower electronic states (215 atoms): 155 s on one H100.", "DD-r²SCAN relaxation of the perfect supercell, and band edges in the primitive cell, in our DFT code (216 atoms): 12 s on one H100.", "HISS in our DFT code: both charges' relaxations, the points of both curves, and the searches for lower electronic states (215 atoms): 190 s on one H100.", "HISS relaxation of the perfect supercell, and band edges in the primitive cell, in our DFT code (216 atoms): 22 s on one H100.", "r²SCAN in our DFT code: both charges' relaxations, the points of both curves, and the searches for lower electronic states (215 atoms): 490 s on 32 vCPUs (AMD EPYC 9755).", "r²SCAN relaxation of the perfect supercell, and band edges in the primitive cell, in our DFT code (216 atoms): 12 s on 32 vCPUs (AMD EPYC 9755)."]}